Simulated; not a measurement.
{"formula": "BaBi2O4", "space_group": "C2/m", "property": "self-trapping of a carrier as a small polaron", "of": {"carrier": "electron"}, "method": {"name": "r²SCAN+rVV10 supercell at one k-point, searched from several distortions in PBEsol, with the carrier's self-interaction avoided by taking its energy from an orbital of the distorted, neutral cell and its forces from a run with a twentieth of it", "program": "VASP 6.6.1, with our DFT code for the permittivities", "known_error": "In 34 cases in oxides and halides, of which only three were free holes, it agreed with measurement on whether a carrier traps itself."}, "notes": ["A starting distortion around a single atom was calculated for Bi, and for no other element.", "Only a few of the crystal's bonds and sites were distorted, so a trap elsewhere isn't ruled out.", "The values leave out spin–orbit coupling.", "The remaining notes are on the crystal's structure and ground state.", "Without spin–orbit coupling, a wide gap in r²SCAN+rVV10 of an oxide of Bi is typically within about 10% of the measured edge of absorption.", "With spin–orbit coupling a gap in r²SCAN+rVV10 is usually too narrow, so it needn't be nearer the real one than the gap without."], "caution": "The crystal's structure or ground state is in some doubt; see the notes after the results.", "values": {"trapping_energy_eV": 0.0}, "structure": {"cell": {"a": 19.614, "b": 4.425, "c": 6.076, "beta": 91.65}, "sites": [["Ba", "4i", 0.232, 0, 0.2672], ["Bi", "4i", 0.0993, 0, 0.8142], ["Bi", "4i", 0.4296, 0, 0.736], ["O", "4i", 0.0843, 0, 0.165], ["O", "4i", 0.2022, 0, 0.8403], ["O", "4i", 0.3367, 0, 0.5785], ["O", "4i", 0.4033, 0, 0.0739]], "relaxed_in": "r²SCAN+rVV10", "starting_structure": "a calculated one, made by putting other elements into a structure from the Materials Project or the Crystallography Open Database and relaxing it with the learned potential PET-OMat"}, "ground_state": {"method": "r²SCAN+rVV10", "program": "our DFT code", "energy_above_hull_meV_per_atom": 0, "magnetic_order": "none"}, "notes_on_the_results": {"notes": ["The supercell has 56 atoms, and its images lie 10.7 Å apart. In that cell, at one mean-value k-point, away from Γ, VASP relaxed four starting distortions with PBEsol, in which none bound the electron, and then the likeliest of them with r²SCAN+rVV10. In r²SCAN+rVV10, at that k-point, the undistorted cell's lowest empty orbital is 65% on Bi and 34% on O, counting only what lies within spheres about the atoms, which would miss much of it if it is s-like.", "No self-trapped electron was found. From the likeliest starting structure it spread too far to count as localised in both functionals, even when the forces that it exerts on the atoms were artificially increased. So the trapping energy is given as 0. A large polaron, wider than the cell, isn't ruled out.", "The remaining notes are on the crystal's structure and ground state.", "The crystal's relaxation moved far from the starting structure."]}, "run_times": {"this_property": ["Our DFT code, r²SCAN single point (14 atoms, 36 k-points): 8 s on 4 vCPUs (AMD EPYC 9R45).", "Our DFT code, r²SCAN single point (14 atoms, 144 k-points): 12 s on 16 vCPUs (AMD EPYC).", "Our DFT code, r²SCAN single point with band energies, 3 runs (14 atoms, 36 k-points): from 19 s (bands at 41 k-points) to 29 s (bands at 90 k-points) on 4 vCPUs (Intel Xeon), summing to 73 s.", "Our DFT code, r²SCAN DFPT Γ-point phonons, permittivity and Born charges with their ground state (14 atoms, 36 k-points, further k-points of its own for the field's response): 1.7 min on 4 vCPUs (Intel Xeon 6975P-C)."]}}